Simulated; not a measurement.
{"formula": "Ca5GeBr12", "space_group": "C2/m", "property": "electric field gradients and quadrupole couplings", "method": {"name": "r²SCAN+rVV10", "program": "dft", "known_error": "In our tests on 74 crystals, 83 quadrupole couplings of various elements lay typically 10% from the measured ones, and within 25% four times in five, though small ones can be far off."}, "notes": ["The gradients are for atoms at rest. Vzz is the tensor's principal value of largest size. A coupling is the size of eQVzz/h, for the isotope's tabulated quadrupole moment Q (Stone, IAEA, INDC(NDS)-0833, 2021). A site's number counts its element's sites in the structure's order.", "The remaining notes are on the crystal's structure and ground state.", "The gap of a halide in r²SCAN+rVV10 is typically 25 to 35% too narrow, by our tests."], "structure": {"cell": {"a": 7.259, "b": 12.573, "c": 12.726, "beta": 100.96}, "sites": [["Ca", "2a", 0, 0, 0], ["Ca", "4g", 0, 0.3334, 0], ["Ca", "4h", 0, 0.1667, 0.5], ["Ge", "2d", 0, 0.5, 0.5], ["Br", "4i", 0.2156, 0, 0.6239], ["Br", "4i", 0.375, 0, 0.1256], ["Br", "8j", 0.2041, 0.3372, 0.6239], ["Br", "8j", 0.1245, 0.1668, 0.8737]], "relaxed_in": "r²SCAN+rVV10", "starting_structure": "a calculated one from the Alexandria database"}, "values": {"sites": {"Ca1": {"Vzz_1e21_V_per_m2": 0.63, "asymmetry": 0.2, "isotope": "43Ca", "quadrupole_coupling_size_MHz": 0.623, "highest_NQR_line_MHz": 0.133}, "Ca2": {"Vzz_1e21_V_per_m2": 0.63, "asymmetry": 0.09, "isotope": "43Ca", "quadrupole_coupling_size_MHz": 0.619, "highest_NQR_line_MHz": 0.133}, "Ca3": {"Vzz_1e21_V_per_m2": 0.9, "asymmetry": 0.0, "isotope": "43Ca", "quadrupole_coupling_size_MHz": 0.886, "highest_NQR_line_MHz": 0.19}, "Ge": {"Vzz_1e21_V_per_m2": 0.6, "asymmetry": 0.01, "isotope": "73Ge", "quadrupole_coupling_size_MHz": 2.86, "highest_NQR_line_MHz": 0.477}, "Br1": {"Vzz_1e21_V_per_m2": 10.4, "asymmetry": 0.25, "Vzz_axis": "towards a neighbouring Ge", "isotope": "79Br", "quadrupole_coupling_size_MHz": 77.7, "highest_NQR_line_MHz": 39.2}, "Br2": {"Vzz_1e21_V_per_m2": -2.15, "asymmetry": 0.02, "Vzz_axis": "at 57° to its shortest bond (to Ca)", "isotope": "79Br", "quadrupole_coupling_size_MHz": 16.0, "highest_NQR_line_MHz": 8.01}, "Br3": {"Vzz_1e21_V_per_m2": 10.4, "asymmetry": 0.25, "Vzz_axis": "towards a neighbouring Ge", "isotope": "79Br", "quadrupole_coupling_size_MHz": 77.7, "highest_NQR_line_MHz": 39.2}, "Br4": {"Vzz_1e21_V_per_m2": -1.72, "asymmetry": 0.02, "Vzz_axis": "at 57° to its shortest bond (to Ca)", "isotope": "79Br", "quadrupole_coupling_size_MHz": 12.8, "highest_NQR_line_MHz": 6.42}}}, "ground_state": {"method": "r²SCAN+rVV10", "program": "dft", "energy_above_hull_meV_per_atom": 3, "magnetic_order": "none"}, "notes_on_the_results": {"notes": ["By Löwdin's projections, Br1's p orbital along the axis of Vzz holds 1.72 electrons, and the two across it 1.85 each on average; Br2's p orbital along the axis of Vzz holds 1.84 electrons, and the two across it 1.82 each on average; Br3's p orbital along the axis of Vzz holds 1.72 electrons, and the two across it 1.85 each on average. These counts move charge from anions to cations, so they compare only between sites with like neighbours, and to about 0.03 electron. In our tests an imbalance of under 0.2 electron followed the gradient poorly."]}, "run_times": {"this_property": ["r²SCAN+rVV10 single point with electric field gradients (18 atoms, 75 k-points): 12 s on 16 vCPUs (Intel Xeon).", "r²SCAN+rVV10 single point (18 atoms, 75 k-points): 12 s on 16 vCPUs (Intel Xeon).", "Together these used 6.4 vCPU-minutes."]}}